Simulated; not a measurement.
{"formula": "Mg2InGa6", "space_group": "Immm", "property": "orbital make-up of the electronic states", "method": {"name": "r²SCAN, with Löwdin's projections of the states", "program": "our DFT code", "known_error": "In our tests on 61 crystals, our DFT code and VASP agreed within 0.05 eV on a centre and 1 point on a share nine times in ten, but another choice of orbitals often changes a share by 10 to 60% of itself, and typically moves a centre by 0.1 eV, or by 0.3 for an early metal's d and 0.7 for a metal's p."}, "notes": ["Our DFT code projects the states on free atoms' orbitals, made orthogonal by Löwdin's method, and our own script averages over energy, so counts and shares are approximate.", "A shell's centre is the mean energy of the middle 80% of its filled states, over all its element's atoms, and its marks are the means around their 10% and 90% points. Its count includes its share of the bonds, so a formally empty shell has one too.", "Energies are from the Fermi level, and states are counted down to −17 eV. A shell may have gaps between its marks, so its centre is a mean and needn't be a level. Weight in a distant band can pull a mark far out, and the centre too.", "Densities of states are of both spins, and are converged to about 5%, except beside narrow peaks and in dips. Those at the Fermi level are averaged over about 0.1 eV, so beside a steep edge they take in its tail.", "The rest of the states lies in shells that aren't named, such as most elements' outer s, or in no orbital, as between the atoms. Most metals' empty p shells aren't projected on, so their neighbours' counts and shares take in part of that weight.", "These states are calculated without spin–orbit coupling, which would split In 5p."], "values": {"filled_shells": {"In 5s": {"electrons_per_atom": 1.3, "centre_eV": -4.15, "lower_mark_eV": -8.3, "upper_mark_eV": -0.8}, "In 5p": {"electrons_per_atom": 1.4, "centre_eV": -4.2, "lower_mark_eV": -9.3, "upper_mark_eV": -0.7}, "Ga 4s": {"electrons_per_atom": 1.1, "centre_eV": -6.56, "lower_mark_eV": -9.7, "upper_mark_eV": -2.3}, "Ga 4p": {"electrons_per_atom": 2.4, "centre_eV": -3.4, "lower_mark_eV": -7.9, "upper_mark_eV": -0.7}}, "states_at_the_fermi_level_per_eV_per_atom": 0.31, "mean_states_per_eV_per_atom_in_ranges_from_the_fermi_level": {"−1.5 to 0 eV": 0.36, "−0.3 to 0 eV": 0.28, "0 to 0.3 eV": 0.3, "0 to 1.5 eV": 0.32}, "shares_at_the_fermi_level_percent": {"Ga 4p": 65, "Ga 4s": 12, "In 5p": 9, "In 5s": 6, "the rest": 8}, "states_at_the_fermi_level_per_eV_per_atom_of_its_element": {"In 5s": 0.17, "In 5p": 0.25, "Ga 4s": 0.056, "Ga 4p": 0.3}}, "structure": {"cell": {"a": 4.06, "b": 7.053, "c": 12.506}, "sites": [["Mg", "4i", 0, 0, 0.3771], ["In", "2b", 0, 0.5, 0.5], ["Ga", "4g", 0, 0.3152, 0], ["Ga", "8l", 0, 0.1879, 0.1887]], "relaxed_in": "r²SCAN", "starting_structure": "a calculated one from the Alexandria database"}, "ground_state": {"method": "r²SCAN", "program": "our DFT code", "energy_above_hull_meV_per_atom": 47, "magnetic_order": "none"}, "notes_on_the_results": {"notes": ["Within 1.5 eV of the Fermi level the density of states, per eV and atom and averaged over about 0.1 eV, is highest (0.44) at −0.70 eV. Within 1.5 eV of the Fermi level it is lowest (0.26) at −0.30 eV."]}, "run_times": {"this_property": ["Our DFT code, r²SCAN single point with density of states (9 atoms, 9×9×9 k-mesh, 17×17×17 k-mesh for the density of states): 45 s on 16 vCPUs (AMD EPYC)."]}}